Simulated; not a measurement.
{"conductor": "Rh (fcc)", "space_group": "Fm-3m (225)", "shape": "a free-standing (100) film", "atoms_in_the_bare_cut's_repeat": "Rh4", "nominal_thickness_nm_at_r²SCAN's_lattice": 0.76, "series": ["The (100) films of Rh (fcc)", "Conductors' bare films of about 0.7 nm in thickness"], "about": "The ballistic conductance counts the channels that are open along the current, with the atoms at rest. It's the most that this perfect periodic structure could pass, with ideal contacts, and isn't a resistivity: a real line conducts far less once it's longer than a mean free path, and roughness can scatter its surface's states most.", "method": "Plane-wave PAW DFT in VASP, in r²SCAN, PBEsol, RPBE and PBEsol+SOC, at 450 eV, with the datasets Rh_pv, about 15 Å of vacuum and no dipole correction. The structure is r²SCAN's, and in PBEsol and RPBE it's scaled evenly to that method's own bulk volume, without being relaxed again. PBEsol+SOC adds spin–orbit coupling to PBEsol's converged potential, without further self-consistency. The self-consistent run, which gives the work function, has a Gaussian smearing of 0.06 eV, and k-points that span 60 Å or more. In its fixed potential we took the bands and their slopes at 1377 k-points in r²SCAN, on a mesh that is 3 times as fine near the Fermi level. Our own script then continued each level linearly across its cell of that mesh, found the chemical potential at 300 K, and averaged the number of open channels over the electrons' energies. The bulk's values are calculated likewise, along the same direction. The nominal thickness is that of a layer that holds the conductor's atoms at the bulk's mean volume for an atom. The excess energy is at 0 K, over as much of the bulk crystal as its atoms make. 1 fΩ m² is 10⁻¹⁵ Ω m², and one quantum is 77.5 µS.", "structure_found_by": "It's a flat cut through the crystal. It keeps r²SCAN's bulk lattice along its plane, in the shortest repeat. PBEsol relaxed all its atoms, both as cut and from a shaken start with no symmetry. The shaken one ended no lower, to within 4 meV, so r²SCAN then relaxed the other. Longer repeats and other packings weren't searched, so it needn't be the lowest form, and a real film might reconstruct or break up. r²SCAN's relaxation has 0.1 eV of smearing, and k-points that span 40 Å or more. With those it also tried a start with parallel moments and one with mixed signs. The cell is 0.040 eV lower with moments, so it was relaxed again with them, and the other methods start from those. Each method's final run also started from larger moments, whose state is taken, with no further relaxation, if it's over 3 meV lower. Another magnetic order may be lower still.", "tests": "Our sums gave free electrons' exact conductance within 1% in one, two and three dimensions, but they can miscount at a node or a small gap, usually upwards, unless the mesh there is very fine. Several metals' bulk conductances are within about 1% of those that a second code, our DFT code, gave by another method, and CoSi's and CuAl2's within 3%. A finer mesh moved most tested bulks' by at most about 1%. In seven films, of Cu, Ru, Mo, NiAl, MoP, CoSi and NbAs, a cutoff of 600 eV, 5 Å more vacuum, denser k-points or a finer mesh for the bands moved r²SCAN's conductance by at most 1.1%, its excess energy by 0.4% and its work function by 0.03 eV (0.7%). ", "lab_check": "The conductance hasn't been checked against measurements. The work functions missed our check, on 24 clean faces of ten elements, in films of 1.5 nm or more, against Derry, Kern and Worth's recommended values (as arXiv:1902.07811 quotes them). On average r²SCAN's were 0.28 eV (5.9%) off, PBEsol's 0.20 eV (4.2%) and RPBE's 0.41 eV (8.7%), mostly too low, where our mark was 5%. Their changes between faces were 38 to 43% off, against a mark of 35%, though about 89% had the right sign.", "doubts": ["Some of these results are doubtful; see the notes after them."], "results": {"r²SCAN": {"ballistic_conductance_along": {"[011]": {"in_quanta_of_2e2_over_h_per_nm_of_width": 17.2, "per_area_of_the_cross_section_per_fOhm_m2": 1.75, "the_bulk's_per_fOhm_m2": 2.31, "over_the_bulk's": 0.758, "quanta_with_the_chemical_potential_shifted_by_eV": {"-0.2": 17.4, "-0.1": 16.3, "+0.1": 19.3, "+0.2": 20.1}, "percent_in_the_up_spin": 38, "conductivity_over_the_bulk's_if_all_states_had_one_lifetime": 0.577}, "[001]": {"in_quanta_of_2e2_over_h_per_nm_of_width": 17.7, "per_area_of_the_cross_section_per_fOhm_m2": 1.81, "the_bulk's_per_fOhm_m2": 2.38, "over_the_bulk's": 0.759, "quanta_with_the_chemical_potential_shifted_by_eV": {"-0.2": 18.3, "-0.1": 17.0, "+0.1": 19.9, "+0.2": 20.7}, "percent_in_the_up_spin": 38, "conductivity_over_the_bulk's_if_all_states_had_one_lifetime": 0.577}}, "density_of_states_at_the_chemical_potential_per_eV_and_atom_of_the_conductor": 1.38, "the_bulk's_density_of_states": 1.23, "work_function_eV": 5.03, "excess_energy_eV_per_atom": 0.6, "excess_energy_per_nominal_surface_J_m2": 2.66, "moments_in_the_atoms'_spheres_muB": {"least": 0.2, "most": 0.62, "sum": 1.64}}, "PBEsol": {"lengths_scaled_by": 0.9935, "ballistic_conductance_along": {"[011]": {"in_quanta_of_2e2_over_h_per_nm_of_width": 23.9, "per_area_of_the_cross_section_per_fOhm_m2": 2.45, "the_bulk's_per_fOhm_m2": 2.33, "over_the_bulk's": 1.05, "quanta_with_the_chemical_potential_shifted_by_eV": {"-0.2": 21.6, "-0.1": 24.4, "+0.1": 18.7, "+0.2": 15.1}, "conductivity_over_the_bulk's_if_all_states_had_one_lifetime": 0.691}, "[001]": {"in_quanta_of_2e2_over_h_per_nm_of_width": 25.0, "per_area_of_the_cross_section_per_fOhm_m2": 2.57, "the_bulk's_per_fOhm_m2": 2.39, "over_the_bulk's": 1.07, "quanta_with_the_chemical_potential_shifted_by_eV": {"-0.2": 22.6, "-0.1": 25.4, "+0.1": 19.7, "+0.2": 15.7}, "conductivity_over_the_bulk's_if_all_states_had_one_lifetime": 0.691}}, "density_of_states_at_the_chemical_potential_per_eV_and_atom_of_the_conductor": 2.22, "the_bulk's_density_of_states": 1.24, "work_function_eV": 5.26, "excess_energy_eV_per_atom": 0.642, "excess_energy_per_nominal_surface_J_m2": 2.88, "moments_in_the_atoms'_spheres_muB": "none"}, "RPBE": {"lengths_scaled_by": 1.0128, "ballistic_conductance_along": {"[011]": {"in_quanta_of_2e2_over_h_per_nm_of_width": 20.2, "per_area_of_the_cross_section_per_fOhm_m2": 2.03, "the_bulk's_per_fOhm_m2": 2.26, "over_the_bulk's": 0.898, "quanta_with_the_chemical_potential_shifted_by_eV": {"-0.2": 21.0, "-0.1": 21.8, "+0.1": 18.8, "+0.2": 16.7}, "percent_in_the_up_spin": 41, "conductivity_over_the_bulk's_if_all_states_had_one_lifetime": 0.631}, "[001]": {"in_quanta_of_2e2_over_h_per_nm_of_width": 21.2, "per_area_of_the_cross_section_per_fOhm_m2": 2.13, "the_bulk's_per_fOhm_m2": 2.33, "over_the_bulk's": 0.914, "quanta_with_the_chemical_potential_shifted_by_eV": {"-0.2": 21.9, "-0.1": 22.9, "+0.1": 19.6, "+0.2": 17.4}, "percent_in_the_up_spin": 41, "conductivity_over_the_bulk's_if_all_states_had_one_lifetime": 0.631}}, "density_of_states_at_the_chemical_potential_per_eV_and_atom_of_the_conductor": 2.02, "the_bulk's_density_of_states": 1.38, "work_function_eV": 4.9, "excess_energy_eV_per_atom": 0.504, "excess_energy_per_nominal_surface_J_m2": 2.18, "moments_in_the_atoms'_spheres_muB": {"least": 0.09, "most": 0.33, "sum": 0.84}}, "PBEsol+SOC": {"lengths_scaled_by": 0.9935, "ballistic_conductance_along": {"[011]": {"in_quanta_of_2e2_over_h_per_nm_of_width": 22.1, "per_area_of_the_cross_section_per_fOhm_m2": 2.26, "the_bulk's_per_fOhm_m2": 2.28, "over_the_bulk's": 0.991, "quanta_with_the_chemical_potential_shifted_by_eV": {"-0.2": 19.4, "-0.1": 21.9, "+0.1": 17.6, "+0.2": 14.8}, "conductivity_over_the_bulk's_if_all_states_had_one_lifetime": 0.609}, "[001]": {"in_quanta_of_2e2_over_h_per_nm_of_width": 22.8, "per_area_of_the_cross_section_per_fOhm_m2": 2.34, "the_bulk's_per_fOhm_m2": 2.35, "over_the_bulk's": 0.997, "quanta_with_the_chemical_potential_shifted_by_eV": {"-0.2": 20.4, "-0.1": 22.7, "+0.1": 18.4, "+0.2": 15.5}, "conductivity_over_the_bulk's_if_all_states_had_one_lifetime": 0.609}}, "density_of_states_at_the_chemical_potential_per_eV_and_atom_of_the_conductor": 2.22, "the_bulk's_density_of_states": 1.24}}, "agreement_on_the_conductance_per_area": {"[011]": {"range_across_methods_as_percent_of_their_mean": 33, "it_is": "above the bulk's in some methods, and below it in others"}, "[001]": {"range_across_methods_as_percent_of_their_mean": 34, "it_is": "above the bulk's in some methods, and below it in others"}}, "inside_the_film": {"about": "In r²SCAN. The shares of the conductance along [011] weigh each state by its projections on the atoms' spheres, which favour d orbitals.", "layers": 4, "spacings_of_the_top_layers_in_the_bulk_and_here_A": [[1.902, 1.836], [1.902, 1.919], [1.902, 1.836]], "percent_of_the_conductance_by_layer_from_the_top": [["Rh", 26.7], ["Rh", 23.3], ["Rh", 23.3], ["Rh", 26.7]]}, "structure_in_r²SCAN": {"repeat_A": [[2.6902, 0.0, 0.0], [0.0, 2.6902, 0.0]], "currents'_directions": {"[011]": [1.0, 0.0, 0.0], "[001]": [0.707, 0.707, 0.0]}, "atoms_A": [["Rh", 1.345, 1.345, 7.555], ["Rh", 0.0, 0.0, 9.391], ["Rh", 1.345, 1.345, 11.309], ["Rh", 0.0, 0.0, 13.145]], "their_moments_muB": [0.59, 0.19, 0.19, 0.59]}, "notes_on_the_results": {"doubts": ["It has moments in r²SCAN, unlike the bulk in these runs. r²SCAN tends to overestimate a metal's moments, so they may be too large or spurious.", "The methods differ by over half on the largest moment, which is part of their spread."]}, "run_times": ["r²SCAN relaxation of a bulk crystal, in VASP, 2 runs (1 atoms): 15 to 30 s each on 16 vCPUs (AMD EPYC).", "r²SCAN bands of a bulk crystal, in VASP (1 atoms): 231 s on 16 vCPUs (Intel Xeon).", "PBEsol relaxation of a bulk crystal, in VASP, 2 runs (1 atoms): 5 to 12 s each on 16 vCPUs (AMD EPYC).", "PBEsol bands of a bulk crystal, in VASP (1 atoms): 99 s on 16 vCPUs (AMD EPYC).", "RPBE relaxation of a bulk crystal, in VASP, 2 runs (1 atoms): 14 to 16 s each on 16 vCPUs (AMD EPYC).", "RPBE bands of a bulk crystal, in VASP (1 atoms): 103 s on 16 vCPUs (AMD EPYC).", "PBEsol bands with spin–orbit coupling of a bulk crystal, in VASP (1 atoms): 323 s on 16 vCPUs (AMD EPYC).", "PBEsol relaxation of a film, in VASP, 2 runs (4 atoms): 63 to 109 s each on 16 vCPUs (AMD EPYC).", "r²SCAN relaxation of a film, in VASP, 2 runs (4 atoms): 136 to 186 s each on 16 vCPUs (AMD EPYC, Intel Xeon).", "r²SCAN single point of a film, in VASP, 3 runs (4 atoms): 128 to 267 s each on 16 vCPUs (AMD EPYC).", "r²SCAN bands of a film, in VASP (4 atoms): 3,297 s on 16 vCPUs (AMD EPYC).", "r²SCAN single point of a bulk crystal, in VASP (1 atoms): 55 s on 16 vCPUs (AMD EPYC).", "PBEsol bands of a film, in VASP (4 atoms): 662 s on 16 vCPUs (AMD EPYC).", "PBEsol single point of a film, in VASP (4 atoms): 67 s on 16 vCPUs (AMD EPYC).", "PBEsol single point of a bulk crystal, in VASP (1 atoms): 31 s on 16 vCPUs (AMD EPYC).", "RPBE bands of a film, in VASP (4 atoms): 1,033 s on 16 vCPUs (AMD EPYC).", "RPBE single point of a film, in VASP (4 atoms): 102 s on 16 vCPUs (AMD EPYC).", "RPBE single point of a bulk crystal, in VASP (1 atoms): 21 s on 16 vCPUs (AMD EPYC).", "PBEsol bands with spin–orbit coupling of a film, in VASP (4 atoms): 4,682 s on 16 vCPUs (Intel Xeon)."]}